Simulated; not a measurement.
{"formula": "Mg3Rh2Ag2", "space_group": "Cmmm", "property": "optical response and colour of a metal", "method": {"name": "r²SCAN", "program": "dft", "known_error": "In our tests on 21 metals, its reflectance near 633 nm missed the measured one by 4 percentage points in the median, but by 19 to 28 in copper, TiN and AuAl₂, and in an earlier test by 38 in VN."}, "notes": ["The spectrum is that of independent particles, without local fields or spin–orbit coupling. The free electrons' damping isn't calculated, but taken as 0.1 eV. The transitions between bands are smeared by 0.1 eV, and their lifetimes, which would smooth peaks and dips, are left out.", "A reflectance is a flat surface's at normal incidence, and the colour is that of its mirror reflection in daylight. They and ε are means over polarisations. The film is free-standing and has that mean ε, and the sunlight is AM1.5G. The sphere is far smaller than the wavelength, and a value for a range is a mean over photon energy.", "r²SCAN puts the filled d bands of Ag too high, so any transitions from them begin too low, in a true metal by some tenths of an eV.", "The lowest plasmon is taken as the first energy at which ε₁ rises through zero with an ε₂ under 2, or under 5 if that zero is sharp."], "structure": {"cell": {"a": 3.143, "b": 23.448, "c": 3.128}, "sites": [["Mg", "2a", 0, 0, 0], ["Mg", "4i", 0, 0.1264, 0], ["Rh", "4j", 0, 0.4341, 0.5], ["Ag", "4j", 0, 0.2989, 0.5]], "relaxed_in": "r²SCAN", "starting_structure": "a calculated one from the Alexandria database"}, "values": {"unscreened_plasma_energy_of_free_electrons_eV": 5.56, "least_unscreened_plasma_energy_over_polarisations_eV": 5.5, "polarisation_of_plasmon_and_onset": "none, as they are those of the mean ε", "lowest_plasmon_eV": null, "interband_onset_eV": null, "reflectance_percent": {"450 nm": 54, "550 nm": 62, "633 nm": 66, "650 nm": 66}, "permittivity_at_633_nm": {"ε1": -10, "ε2": 14}, "interband_ε2": {"0.5 eV": 61, "0.75 eV": 43, "1 eV": 35, "1.25 eV": 25, "1.5 eV": 18, "2 eV": 13, "3 eV": 8.8, "5 eV": 3.8}, "plasmonic_quality_−ε1/ε2_at_633_nm": 0.74, "colour_CIELAB": {"L*": 83, "a*": 0, "b*": 7, "C*": 7}, "sunlight_absorbed_by_an_opaque_piece_percent": 31, "daylight_through_a_10_nm_film_percent": 33, "width_of_hyperbolic_range_eV": 0.0, "absorption_of_a_small_sphere_in_water_um2_per_um3": {"400 to 700 nm": 24, "700 to 1350 nm": 4.6}, "mean_interband_ε2_from_800_to_2500_nm": 35}, "ground_state": {"method": "r²SCAN", "program": "dft", "energy_above_hull_meV_per_atom": 63, "magnetic_order": "none"}, "notes_on_the_results": {"notes": ["The free electrons' plasma energy is 5.56 eV (5.5 along a, 5.6 along b and 5.6 along c). The mean ε₁ first rises through zero at 7.15 eV, but with an ε₂ of 2.2 that is too damped to count as a plasmon. With such a loss a zero counts only if its width is under a fifth of its energy, and this one's width is 4.48 eV. The mean ε has no plasmon up to 24 eV.", "The mean ε₂ of the transitions between bands is already over 1 at 0.3 eV, the lowest energy that is looked at, so no onset is given.", "At 633 nm, depending on the polarisation, it reflects 68% along a, 69% along b and 61% along c, a contrast of 8 points.", "The absorption of a small sphere of it in water has no strong, clear peak between 0.5 and 5 eV, but rises to 107 μm² per μm³ by 5 eV. The sphere's plasmon needs ε₁ near −3.5 and a small ε₂.", "From 7.10 eV to 7.26 eV, ε₁ is negative for one polarisation and positive for another. But to count as hyperbolic it has to be larger in size than ε₂ in both, and no such range is 0.05 eV wide. Within that stretch it comes nearest at 7.16 eV, where ε is −0.08 + 2.4i along a, 0.03 + 2.1i along b and 0.07 + 2.0i along c."]}, "run_times": {"this_property": ["r²SCAN single point with independent-particle optics (7 atoms, 504 k-points, 252-point k-mesh for the optics, 97 bands, k·p interpolation between the k-points): 58 s on 4 vCPUs (AMD EPYC)."]}}